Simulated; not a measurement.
{"formula": "LaIrP2", "space_group": "R-3m", "property": "Mössbauer parameters", "of": {"nucleus": "193Ir"}, "method": {"name": "r²SCAN", "program": "dft", "known_error": "These runs use's own PAW data, which differ from the ground state's."}, "notes": ["Spin–orbit coupling is left out, which can move the gradients at and beside Ir. In our tests it moved some heavy elements' by next to nothing, and Bi's in Bi₂Se₃ by over half."], "caution": "The crystal's structure or ground state is in some doubt; see the notes after the results.", "structure": {"cell": {"a": 3.925, "c": 16.82}, "sites": [["La", "3a", 0, 0, 0], ["Ir", "3b", 0, 0, 0.5], ["P", "6c", 0, 0, 0.2242]], "relaxed_in": "r²SCAN", "starting_structure": "a calculated one from the Alexandria database"}, "values": {"sites": {"Ir": {"isomer_shift_mm_per_s": -0.25, "quadrupole_splitting_mm_per_s": 1.13, "Vzz_1e21_V_per_m2": 7.36, "asymmetry": 0, "Vzz_axis": "along c"}}}, "ground_state": {"method": "r²SCAN", "program": "dft", "energy_above_hull_meV_per_atom": 78, "magnetic_order": "none"}, "notes_on_the_results": {"notes": ["The parameters are for atoms at rest. Velocities are for the γ ray of 73 keV. The splitting has the sign of eQVzz, for the ground level's tabulated quadrupole moment Q of +751 mb (Stone, IAEA, INDC(NDS)-0833, 2021).", "By Löwdin's projections in the DFT code, Ir's d orbitals hold 7.98 electrons, and dxy + dx²−y² − (dxz + dyz)/2 − dz² is −0.20, with z along the axis of Vzz. These counts move charge from anions to cations, so they compare only between sites with like neighbours, and to about 0.03 electron. A positive imbalance makes Vzz more positive, but uneven p orbitals, which aren't counted, often outweigh it.", "The isomer shift is against Ir metal, from the density at the nucleus by a straight line that is fitted to the measured shifts of 7 sites. So few sites make the known error itself unsure, and five of them are complex ions, which we calculated in salts of our own choice.", "The remaining notes are on the crystal's structure and ground state.", "The ground state's bands, in r²SCAN, touch or overlap only slightly, and that functional can close a real gap."]}, "run_times": {"this_property": ["r²SCAN single point with electric field gradients (4 atoms, 16,384 k-points): 75 s on 4 vCPUs (Intel Xeon).", "r²SCAN single point with electric field gradients on a coarser k-mesh as a check (4 atoms, 5,292 k-points): 30 s on 4 vCPUs (Intel Xeon).", "r²SCAN single point (4 atoms, 2,916 k-points): 17 s on 4 vCPUs (AMD EPYC).", "Together these used 8.1 vCPU-minutes."]}}